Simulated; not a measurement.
{"formula": "Er2S3", "space_group": "P2_1/m", "property": "relaxed structure and ground state", "method": {"name": "RPBE", "program": "our DFT code", "in_general": "The crystal is relaxed with density functional theory in our DFT code, a plane-wave PAW code, using RPBE, a GGA functional, with spin. DFT starts from a learned potential's guess (PET-MAD or PET-OMat) where that lies near the starting structure, and from the starting structure too where the guess goes far. A few collinear magnetic orders are tried wherever a moment survives, and the relaxation keeps the starting symmetry unless such an order lowers it. All this is at 0 K, for perfectly ordered crystals, without zero-point energy, spin–orbit coupling, a Hubbard U or long-range dispersion forces.", "caveats": ["Holding 4f in the core can leave false steps in formation energy against La and Lu, which keep it in the valence. We haven't measured them in RPBE. A frozen 4f shell overstates the lanthanides' contraction. In our r²SCAN tests against measured cells, insulators' volumes were typically 2% too large with Pr or Nd and 1 to 2% too small with Dy to Tm, against 0.5% too large with Y, La or Lu.", "Our PAW files hold the 4f electrons of Er in the core, as those of a trivalent ion, so its 4f moments and levels are left out unless a method treats that shell by name."]}, "notes": ["Er is calculated as trivalent, with its 4f electrons held in the core, so their moment and levels are left out. Its PAW file is pslibrary's, regenerated by Quantum ESPRESSO 7.5's atomic code with an added f projector that was set by agreement with VASP.", "Holding 4f in the core can leave false steps in formation energy against La and Lu, which keep it in the valence. We haven't measured them in RPBE. A frozen 4f shell overstates the lanthanides' contraction. In our r²SCAN tests against measured cells, insulators' volumes were typically 2% too large with Pr or Nd and 1 to 2% too small with Dy to Tm, against 0.5% too large with Y, La or Lu."], "values": {"volume_Å3_per_atom": 24.13, "density_g_per_cm3": 5.93, "formation_energy_eV_per_atom": -2.004, "band_gap_eV": 1.65, "least_direct_gap_eV": 1.65, "magnetic_order_without_4f_moments": "none"}, "structure": {"cell": {"a": 10.204, "b": 4.04, "c": 17.763, "beta": 98.59}, "sites": [["Er", "2e", 0.0116, 0.25, 0.0992], ["Er", "2e", 0.3115, 0.25, 0.48], ["Er", "2e", 0.3123, 0.25, 0.7794], ["Er", "2e", 0.3765, 0.25, 0.0708], ["Er", "2e", 0.671, 0.25, 0.7175], ["Er", "2e", 0.9516, 0.25, 0.3859], ["S", "2e", 0.1329, 0.25, 0.9698], ["S", "2e", 0.1828, 0.25, 0.3206], ["S", "2e", 0.2288, 0.25, 0.628], ["S", "2e", 0.4493, 0.25, 0.9247], ["S", "2e", 0.4915, 0.25, 0.2316], ["S", "2e", 0.5495, 0.25, 0.5754], ["S", "2e", 0.7917, 0.25, 0.8671], ["S", "2e", 0.8608, 0.25, 0.2164], ["S", "2e", 0.8838, 0.25, 0.5314]], "relaxed_in": "RPBE", "starting_structure": "a measured one from the Crystallography Open Database", "before_relaxation": {"space_group": "P2_1/m", "cell": {"a": 10.072, "b": 3.976, "c": 17.389, "beta": 98.66}, "sites": [["Er", "2e", 0.0132, 0.25, 0.1014], ["Er", "2e", 0.311, 0.25, 0.4794], ["Er", "2e", 0.313, 0.25, 0.7796], ["Er", "2e", 0.3755, 0.25, 0.07], ["Er", "2e", 0.6705, 0.25, 0.7188], ["Er", "2e", 0.9508, 0.25, 0.3849], ["S", "2e", 0.1331, 0.25, 0.9685], ["S", "2e", 0.1795, 0.25, 0.3171], ["S", "2e", 0.2321, 0.25, 0.6269], ["S", "2e", 0.4474, 0.25, 0.9244], ["S", "2e", 0.4925, 0.25, 0.2323], ["S", "2e", 0.5481, 0.25, 0.5762], ["S", "2e", 0.7892, 0.25, 0.8688], ["S", "2e", 0.863, 0.25, 0.2176], ["S", "2e", 0.8847, 0.25, 0.5335]]}}, "measured": ["Measured at an unlisted temperature: a = 10.072 Å, b = 3.976 Å, c = 17.389 Å and β = 98.66° (Journal of Alloys and Compounds 323, 91, 2001; COD 1526828). The relaxed volume is 5.2% larger. In the measured cell, the relaxed fractional coordinates put every atom within 0.07 Å of its measured place."], "notes_on_the_results": {"notes": ["Relaxed Er₂S₃: space group P2_1/m, 30 atoms in the primitive cell, 24.13 Å³ per atom, 5.93 g/cm³", "Neighbours: Er1 and Er3 have 6 S at 2.69 to 2.87 Å [ErS₆ octahedron, angles 78 to 107°]. Er2 and Er6 have 7 S at 2.72 to 3.01 Å. Er4 has 7 S at 2.68 to 2.97 Å. Er5 has 6 S at 2.64 to 2.85 Å [ErS₆ octahedron, angles 84 to 99°]. S1, S2 and S3 have 4 Er at 2.66 to 2.94 Å. S4 and S6 have 4 Er at 2.64 to 2.80 Å. S5 and S7 have 5 Er at 2.76 to 2.97 Å. S8 has 4 Er (2 at 2.69, 1 at 2.77 and 1 at 3.01 Å). S9 has 5 Er (1 at 2.77, 2 at 2.82 and 2 at 2.88 Å). The shortest Er–Er distance is 3.80 Å.", "Formation energy: −2.004 eV per atom, from hcp Er (space group P6_3/mmc) and orthorhombic S₈ (space group Fddd).", "Magnetism: no moments survive from a start with parallel spins. Er's 4f moment is left out, since its 4f electrons are held in the core.", "Band gap (RPBE): 1.65 eV, direct, at Γ."]}, "run_times": {"this_calculation": ["The learned potential PET-OMat, first guess at the structure, which DFT may not use (30 atoms): 8 s on 4 vCPUs (Intel Xeon).", "Our DFT code, RPBE single point (30 atoms, 16 k-points, spin-polarised): 45 s on 4 vCPUs (AMD EPYC).", "Our DFT code, RPBE single point (30 atoms, 60 k-points): 15 s on 16 vCPUs (Intel Xeon).", "Our DFT code, RPBE relaxation (30 atoms, 16 k-points, 9 steps): 41 s on 16 vCPUs (AMD EPYC).", "Our DFT code, RPBE single point with band energies (30 atoms, 16 k-points, bands at 52 k-points): 27 s on 16 vCPUs (AMD EPYC).", "Our DFT code, RPBE single point with band energies (30 atoms, 16 k-points, bands at 5 k-points): 22 s on 4 vCPUs (AMD EPYC).", "Together these used 27 vCPU-minutes."]}}